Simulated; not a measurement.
{"formula": "LaPt2CuAl", "space_group": "I-4m2", "property": "relaxed structure and formation energy", "method": {"name": "r²SCAN", "program": "our DFT code", "known_error": "On alloys and other crystals with few anions or none in our tests, it missed measured formation enthalpies by 0.05 eV per atom and volumes by 1.5% on average. Its competing phases and elements may have used any of our builds. Put on one zero, their energies agreed within 0.13 meV per atom in nine of ten, but about one magnetic run in fifty ended in another state."}, "notes": ["A learned potential took the relaxation's first steps, and DFT finished it. No distortion of lower symmetry was looked for, except any that an order of spins or orbitals brings, so the crystal may be unstable against one.", "The values with spin–orbit coupling rest on a further run, with no atom moved. All the others leave it out. In our tests on six compounds, our DFT code and VASP differed by 0.01 eV per atom on average in the coupling's effect on the formation energy.", "The hull is built from a list of measured and predicted phases of these elements, in the same method. Most of those were relaxed by a learned potential and then loosely by DFT, which in a few left the potential's cell as it was.", "In our tests the cohesive energies of 22 transition metals missed by 0.4 eV per atom on average, and a compound carries its elements' errors in proportion.", "The states at the Fermi level are averaged over about 0.1 eV.", "The formation energy is relative to double hcp La, fcc Pt, fcc Cu and fcc Al.", "Our list of phases has no other structure of this formula, so none was compared."], "structure": {"cell": {"a": 4.046, "c": 11.649}, "sites": [["La", "2a", 0, 0, 0], ["Pt", "4e", 0, 0, 0.3824], ["Cu", "2c", 0, 0.5, 0.25], ["Al", "2d", 0, 0.5, 0.75]], "relaxed_in": "r²SCAN", "before_relaxation": {"source": "a calculated one from the Alexandria database", "space_group": "I-4m2", "cell": {"a": 4.025, "c": 11.951}, "sites": [["La", "2a", 0, 0, 0], ["Pt", "4e", 0, 0, 0.3844], ["Cu", "2c", 0, 0.5, 0.25], ["Al", "2d", 0, 0.5, 0.75]]}}, "values": {"formation_energy_eV_per_atom": -0.925, "energy_above_hull_meV_per_atom": 59, "cohesive_energy_eV_per_atom": 5.48, "band_gap_eV": 0.0, "states_at_fermi_level_per_eV_per_atom": 0.41, "unenhanced_sommerfeld_coefficient_mJ_per_K2_per_mol_of_atoms": 0.96, "density_g_per_cm3": 10.79, "volume_Å3_per_atom": 19.07, "magnetic_order": "none", "formation_energy_with_spin_orbit_eV_per_atom": -0.903, "band_gap_with_spin_orbit_eV": 0.0, "states_at_fermi_level_with_spin_orbit_per_eV_per_atom": 0.42, "dimensions_of_bonding": 3, "is_polar": false, "nearest_neighbours_Å": {"Pt–Al": 2.54, "Pt–Cu": 2.54, "La–Pt": 3.17}, "neighbours": {"La": "8 Pt at 3.17 Å, 4 Cu at 3.55 Å and 4 Al at 3.55 Å", "Pt": "2 Cu at 2.54 Å, 2 Al at 2.54 Å, 1 Pt at 2.74 Å and 4 La at 3.17 Å", "Cu": "4 Pt at 2.54 Å, 4 Al at 2.86 Å and 4 La at 3.55 Å", "Al": "4 Pt at 2.54 Å, 4 Cu at 2.86 Å and 4 La at 3.55 Å"}, "lowest_mixture_of_other_formulas": [{"formula": "LaPt2Al", "space_group": "Pnma", "share_of_atoms": 0.8, "formation_energy_eV_per_atom": -1.23, "structure_is_from": "OQMD"}, {"formula": "Cu", "share_of_atoms": 0.2}], "energy_above_that_mixture_meV_per_atom": 59}, "notes_on_the_results": {"notes": ["No lower state came from starting with parallel spins."]}, "run_times": {"relaxation_and_ground_state": ["The learned potential PET-MAD, first guess at the structure, which DFT may not use (5 atoms): 12 s on 4 vCPUs (AMD EPYC).", "Our DFT code, r²SCAN single point, 5 runs (5 atoms): from 7 s (400 k-points, light settings) to 13 s (864 k-points) on 4 vCPUs (AMD EPYC), summing to 50 s.", "Our DFT code, r²SCAN relaxation, 2 runs (5 atoms, 5 steps): 14 s (400 k-points) and 22 s (864 k-points) on 4 vCPUs (AMD EPYC).", "Our DFT code, r²SCAN single point with band energies (5 atoms, 512 k-points, bands at 187 k-points): 24 s on 4 vCPUs (AMD EPYC).", "Our DFT code, r²SCAN single point with density of states (5 atoms, 243 k-points, 1,944-point k-mesh for the density of states): 18 s on 4 vCPUs (AMD EPYC).", "Our DFT code, r²SCAN+SOC single point with density of states (5 atoms, 243 k-points, 1,944-point k-mesh for the density of states): 15 s on 16 vCPUs (AMD EPYC).", "Together these used 13 vCPU-minutes."]}}